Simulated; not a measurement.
{"material": "amorphous SiO₂/largely crystalline HfO₂ with an oxide layer of 50% Be and 50% P, at 3.6×10¹⁴ cations/cm²", "family": "thinner and thicker dipole layers between amorphous silica and largely crystalline hafnia", "design": {"dopant": "P", "codopant": "Be", "share": 50, "cations": 4}, "added_cations_1e14_per_cm2": {"Be": 1.81, "P": 1.81}, "method": "Learned potentials made this structure. NEP89 quenched the two films, and PET-MAD relaxed them, and then, with every mass set to 25 u, melted the middle of the stack at 5000 K, held it at 3200 K for 4.5 ps, cooled it to 1400 K in 9 ps and then to 100 K, and relaxed it. r²SCAN at 500 eV (PAW, Γ point, dipole correction) then relaxed it for up to 12 steps, towards 0.12 eV/Å. Atoms tagged 0 stayed where the potentials put them, and those tagged 2 moved as one body. The undoped stacks' and crystalline oxides' values were calculated beforehand in the DFT code, with the same PAW files. A threshold shift is the vacuum step of a blank, which is the same stack with a layer of HfO₂, less this stack's. In trials with P alone, at eight cations a cell, no chain of bonds joined the silica to the hafnia in 3 of 16 cells. The shift of such a cell is that of two separate faces with the oxide between them, and not of a bonded gate stack. The blank's layer has as many cations as this one. What HSE06 adds to the blank is taken from a blank with eight. No cell was tested for whether bonds still join the silica to the hafnia.", "check_against_measurements": "At this dose the method failed its check. With La, Al and Y, mean shifts from the blank were 0.165 V off, where predicting no shift gives 0.166, though the three came out in the measured order. From the stack with no layer, which wasn't the check's zero, they were 0.05 V off. The measured values were interpolated or scaled from other doses, and the other elements and quantities are unchecked at this one. No measured shift was compared for Be. No measured shift was compared for P.", "limits": "There is no silicon channel, gate metal or fixed charge, and the layer was put at the interface by hand. The potentials have no explicit long-range electrostatics. PET-MAD's energies favour large dipoles more than r²SCAN's do, so it probably exaggerates differences between layers. The slab's free faces can set its gap. The melt's height is fixed by an assumed volume for each oxide, which the added thickness mostly repeats.", "note": "This is one small glass. Its step scatters from glass to glass by 0.6 to 1.2 V, depending on the layer, so only the mean of many is a prediction. A state's shares are as the DFT code divides it among the atoms, and another division would give other shares.", "zero_of_the_shifts": "The blank only adds HfO₂ to HfO₂, which should shift nothing, yet its vacuum step lies 0.21 ± 0.05 V from that of the stack with no layer, for an unknown cause. So the zero of these shifts is unsure by about that much, and those from the blank were mostly more negative than the measured ones. This layer's mean shift is negative from the blank and positive from the stack with no layer, so the calculation doesn't show which way it moves a threshold.", "threshold_shift_of_all_cells_V": {"mean": -0.17, "standard_error": 0.089, "cells": 127, "mean_from_the_stack_with_no_layer": 0.041}, "r2SCAN": {"vacuum_step_hafnia_less_silica_eV": -0.932, "slab_gap_eV": 3.582, "highest_filled_state_shares": {"O": 0.93, "Si": 0.0, "Hf": 0.04, "P": 0.0, "Be": 0.03}, "lowest_empty_state_shares": {"O": 0.43, "Si": 0.0, "Hf": 0.57, "P": 0.0, "Be": 0.0}, "threshold_shift_V": -0.448, "largest_force_left_eV_per_angstrom": 0.099, "dopants": {"Be": {"effective_coordination_number": 2.52, "oxygen_bond_angstrom": 1.508, "share_of_its_oxygens_on_Si": 0.8, "share_of_its_oxygens_on_Hf": 0.2}, "P": {"effective_coordination_number": 3.95, "oxygen_bond_angstrom": 1.542, "share_of_its_oxygens_on_Si": 0.25, "share_of_its_oxygens_on_Hf": 0.75}}, "Si_O_Si_bridges": 45, "oxygens_on_one_Si": 6, "O_O_bonds": 0}, "structure_from_the_learned_potentials": {"cell_angstrom": [10.5, 10.5, 28.0], "elements": "O O Si O O O O O O O Si O O O Si Si O O Si Si O O Si Si O O Si O Si Si O Si Si Si Si Si O Si Si O Si O Si O O O O O Si O O O O O O Si O O O O O O O Si O O Si O O O O O Hf O O Hf O O O O O Hf Hf Hf O Hf O O O O Hf O O O Hf O O Hf Hf O O O O O O O Hf O O O Hf Hf Hf O O O O O O O O Hf O O O Hf Hf Hf O Hf O Hf O O Hf O O O O Hf Hf Hf O O O O O O P O O P Be Be O", "tags": "01011101001011010000100101111100011100000000010100001111011111011111100021121221221111222221221111221121121221112112212122112112122221121122122111111111111", "positions_angstrom": [[8.918, 8.432, 8.553], [3.279, 0.195, 12.455], [9.775, 1.052, 7.32], [7.97, 10.267, 10.208], [9.818, 8.363, 10.811], [5.607, 0.564, 11.228], [4.837, 8.443, 8.151], [9.65, 5.989, 13.618], [6.283, 1.078, 8.767], [0.777, 1.049, 6.732], [6.38, 7.939, 12.349], [5.702, 6.305, 5.723], [0.903, 10.393, 11.191], [4.835, 6.618, 10.135], [7.134, 6.383, 6.595], [10.436, 9.18, 12.024], [3.78, 4.45, 5.468], [2.109, 9.531, 5.607], [1.842, 8.138, 6.449], [5.511, 2.351, 8.121], [7.034, 8.49, 13.772], [2.535, 3.349, 7.422], [4.111, 5.93, 6.119], [7.791, 3.863, 10.516], [6.579, 3.515, 7.899], [0.801, 8.122, 12.896], [0.506, 1.223, 10.149], [3.996, 4.856, 11.913], [0.724, 6.55, 13.391], [8.436, 8.731, 10.075], [4.159, 5.885, 7.743], [8.142, 3.76, 7.621], [2.794, 3.078, 8.991], [0.543, 2.585, 12.737], [2.436, 4.572, 11.612], [8.887, 4.566, 13.327], [8.94, 2.442, 7.02], [2.239, 0.499, 6.306], [9.228, 8.556, 6.963], [8.087, 7.658, 6.193], [5.133, 6.892, 8.586], [8.111, 5.044, 6.596], [3.501, 2.99, 6.157], [4.367, 2.756, 9.19], [4.866, 2.257, 6.647], [10.416, 2.263, 11.247], [2.849, 6.98, 5.8], [6.317, 4.538, 10.549], [3.508, 9.333, 8.481], [3.264, 0.193, 7.587], [6.653, 6.576, 8.137], [2.259, 8.384, 8.018], [7.309, 7.979, 10.992], [1.435, 5.726, 12.155], [1.99, 3.252, 12.462], [4.344, 10.065, 11.464], [0.204, 7.961, 6.506], [2.337, 4.284, 9.998], [7.556, 2.281, 10.753], [6.039, 6.359, 12.48], [4.998, 8.73, 12.104], [9.433, 9.971, 12.936], [8.663, 4.085, 9.132], [6.853, 0.913, 10.28], [3.605, 9.718, 10.036], [8.574, 4.534, 11.75], [5.304, 5.555, 11.281], [1.88, 1.797, 9.514], [7.663, 3.35, 16.487], [9.102, 10.183, 6.711], [2.8, 1.732, 5.375], [9.939, 0.973, 8.94], [10.488, 8.039, 22.199], [3.438, 7.664, 16.781], [8.662, 2.671, 18.638], [6.987, 2.791, 22.201], [1.799, 2.89, 18.843], [1.74, 4.084, 22.573], [3.487, 1.315, 20.811], [10.412, 7.818, 16.793], [10.486, 9.29, 20.615], [3.487, 2.789, 22.199], [5.128, 1.036, 16.749], [0.022, 9.105, 18.467], [1.742, 10.492, 19.021], [8.89, 6.583, 17.426], [8.738, 1.645, 22.625], [3.487, 6.566, 20.813], [6.988, 6.565, 20.813], [8.736, 9.334, 22.573], [8.738, 5.453, 21.1], [8.831, 10.432, 18.929], [10.488, 6.568, 20.809], [1.736, 1.643, 22.623], [1.762, 1.269, 17.441], [7.061, 5.807, 17.313], [1.483, 6.413, 14.793], [10.375, 3.704, 18.515], [3.488, 8.04, 22.2], [5.237, 1.643, 22.625], [0.159, 2.492, 16.94], [5.416, 7.92, 18.312], [10.487, 1.317, 20.812], [0.143, 0.0, 17.028], [7.543, 8.448, 16.357], [5.238, 6.893, 22.625], [5.013, 6.307, 17.039], [6.986, 9.289, 20.616], [10.486, 4.04, 20.619], [8.691, 7.954, 18.769], [7.01, 9.341, 18.445], [8.939, 1.248, 16.981], [6.989, 8.038, 22.2], [1.73, 7.899, 18.617], [8.959, 1.032, 15.086], [5.233, 4.084, 22.574], [8.734, 4.085, 22.575], [3.35, 10.401, 16.976], [6.988, 1.316, 20.813], [7.032, 0.508, 17.266], [8.74, 6.893, 22.625], [5.237, 0.203, 21.1], [5.219, 5.091, 18.937], [3.412, 2.353, 16.852], [3.487, 4.04, 20.615], [3.709, 3.632, 18.422], [7.044, 4.01, 18.44], [1.736, 0.204, 21.098], [5.513, 2.626, 18.18], [5.237, 5.454, 21.101], [5.237, 9.334, 22.573], [8.736, 0.204, 21.1], [6.987, 4.038, 20.617], [3.133, 5.23, 17.383], [3.554, 8.98, 18.389], [1.735, 9.334, 22.571], [5.936, 2.225, 15.136], [8.789, 5.188, 19.013], [3.488, 9.288, 20.616], [10.488, 2.789, 22.201], [1.664, 6.698, 16.765], [1.736, 5.454, 21.101], [1.736, 6.893, 22.625], [5.521, 4.57, 15.766], [5.177, 10.39, 18.897], [0.833, 1.161, 13.487], [5.61, 7.272, 15.339], [5.609, 9.815, 15.461], [6.428, 8.553, 15.252], [0.169, 5.352, 17.406], [7.493, 4.178, 14.159], [6.606, 3.582, 15.359], [1.849, 0.417, 12.516], [9.767, 0.498, 13.984], [10.006, 3.426, 13.617]]}, "structure_after_r2SCAN": {"cell_angstrom": [10.5, 10.5, 28.0], "elements": "O O Si O O O O O O O Si O O O Si Si O O Si Si O O Si Si O O Si O Si Si O Si Si Si Si Si O Si Si O Si O Si O O O O O Si O O O O O O Si O O O O O O O Si O O Si O O O O O Hf O O Hf O O O O O Hf Hf Hf O Hf O O O O Hf O O O Hf O O Hf Hf O O O O O O O Hf O O O Hf Hf Hf O O O O O O O O Hf O O O Hf Hf Hf O Hf O Hf O O Hf O O O O Hf Hf Hf O O O O O O P O O P Be Be O", "tags": "01011101001011010000100101111100011100000000010100001111011111011111100021121221221111222221221111221121121221112112212122112112122221121122122111111111111", "positions_angstrom": [[8.918, 8.432, 8.553], [3.344, 0.222, 12.447], [9.775, 1.052, 7.32], [8.009, 10.308, 10.242], [9.804, 8.381, 10.822], [5.638, 0.606, 11.22], [4.837, 8.443, 8.151], [9.916, 6.196, 13.489], [6.283, 1.078, 8.767], [0.777, 1.049, 6.732], [6.45, 7.99, 12.206], [5.702, 6.305, 5.723], [0.958, 10.436, 11.107], [4.842, 6.613, 10.13], [7.134, 6.383, 6.595], [10.553, 9.213, 11.941], [3.78, 4.45, 5.468], [2.109, 9.531, 5.607], [1.842, 8.138, 6.449], [5.511, 2.351, 8.121], [7.335, 8.684, 13.413], [2.535, 3.349, 7.422], [4.111, 5.93, 6.119], [7.868, 3.898, 10.533], [6.579, 3.515, 7.899], [1.089, 8.229, 12.686], [0.515, 1.259, 10.124], [4.099, 4.854, 11.896], [1.006, 6.68, 13.205], [8.449, 8.769, 10.049], [4.159, 5.885, 7.743], [8.142, 3.76, 7.621], [2.794, 3.078, 8.991], [0.667, 2.678, 12.661], [2.556, 4.614, 11.52], [9.152, 4.784, 13.164], [8.94, 2.442, 7.02], [2.239, 0.499, 6.306], [9.228, 8.556, 6.963], [8.087, 7.658, 6.193], [5.133, 6.892, 8.586], [8.111, 5.044, 6.596], [3.501, 2.99, 6.157], [4.367, 2.756, 9.19], [4.866, 2.257, 6.647], [10.458, 2.315, 11.22], [2.849, 6.98, 5.8], [6.406, 4.575, 10.575], [3.508, 9.333, 8.481], [3.264, 0.193, 7.587], [6.653, 6.576, 8.137], [2.259, 8.384, 8.018], [7.261, 7.961, 10.784], [1.562, 5.801, 11.952], [2.12, 3.29, 12.346], [4.39, 10.093, 11.44], [0.204, 7.961, 6.506], [2.397, 4.338, 9.924], [7.6, 2.318, 10.773], [6.121, 6.426, 12.444], [5.044, 8.75, 12.054], [9.641, 9.971, 12.954], [8.663, 4.085, 9.132], [6.886, 0.957, 10.283], [3.625, 9.743, 10.026], [8.793, 4.659, 11.608], [5.382, 5.59, 11.277], [1.888, 1.815, 9.493], [8.102, 3.556, 16.157], [9.102, 10.183, 6.711], [2.8, 1.732, 5.375], [9.939, 0.973, 8.94], [11.048, 8.319, 21.801], [3.952, 7.918, 16.425], [9.192, 2.95, 18.295], [7.547, 3.071, 21.804], [2.32, 3.131, 18.456], [2.3, 4.364, 22.176], [4.048, 1.596, 20.414], [10.941, 8.089, 16.411], [11.046, 9.57, 20.218], [4.048, 3.07, 21.802], [5.615, 1.253, 16.452], [0.545, 9.378, 18.065], [2.272, 10.758, 18.616], [9.413, 6.844, 17.034], [9.298, 1.925, 22.228], [4.048, 6.847, 20.416], [7.549, 6.846, 20.416], [9.296, 9.614, 22.176], [9.298, 5.734, 20.703], [9.383, 10.699, 18.538], [11.048, 6.848, 20.412], [2.296, 1.923, 22.226], [2.27, 1.542, 17.037], [7.593, 6.067, 16.92], [1.904, 6.525, 14.506], [10.908, 3.972, 18.134], [4.048, 8.32, 21.803], [5.797, 1.924, 22.227], [0.654, 2.764, 16.556], [5.938, 8.189, 17.977], [11.047, 1.597, 20.415], [0.651, 0.266, 16.609], [8.067, 8.69, 15.962], [5.798, 7.174, 22.228], [5.506, 6.561, 16.76], [7.547, 9.569, 20.219], [11.047, 4.321, 20.221], [9.218, 8.224, 18.372], [7.536, 9.576, 18.074], [9.428, 1.516, 16.691], [7.549, 8.319, 21.803], [2.241, 8.159, 18.26], [9.199, 1.314, 14.821], [5.793, 4.365, 22.176], [9.294, 4.366, 22.178], [3.832, 10.643, 16.584], [7.548, 1.597, 20.416], [7.534, 0.749, 16.957], [9.3, 7.173, 22.228], [5.798, 0.484, 20.703], [5.764, 5.36, 18.571], [3.938, 2.6, 16.501], [4.047, 4.32, 20.218], [4.234, 3.874, 18.062], [7.564, 4.277, 18.079], [2.296, 0.484, 20.7], [6.032, 2.87, 17.887], [5.797, 5.734, 20.703], [5.797, 9.614, 22.176], [9.296, 0.485, 20.703], [7.547, 4.319, 20.22], [3.603, 5.513, 17.131], [4.052, 9.252, 18.016], [2.296, 9.614, 22.174], [6.325, 2.451, 14.816], [9.321, 5.46, 18.62], [4.048, 9.568, 20.218], [11.048, 3.07, 21.804], [2.18, 6.954, 16.443], [2.297, 5.734, 20.703], [2.296, 7.174, 22.228], [5.885, 4.733, 15.644], [5.672, 10.654, 18.495], [0.974, 1.259, 13.402], [6.1, 7.475, 15.053], [6.079, 10.024, 15.184], [6.888, 8.769, 14.94], [0.693, 5.621, 17.046], [7.724, 4.486, 13.925], [6.965, 3.791, 15.122], [1.924, 0.456, 12.445], [10.011, 0.589, 13.865], [10.234, 3.639, 13.524]]}, "run_times": ["melt and quench of 2 cells with the learned potential PET-MAD, 64 runs (155 atoms): 3,953 to 5,178 s each on 4 vCPUs (AMD EPYC).", "r²SCAN relaxation, 128 runs (155 atoms): 99 to 904 s each on 16 vCPUs (AMD EPYC, Intel Xeon).", "HSE06 single point, 3 runs (155 atoms): 358 to 512 s each on 16 vCPUs (AMD EPYC)."]}